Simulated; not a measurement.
{"material": "amorphous Si₀.₉Al₀.₁N₁.₃ on 4H-SiC", "family": "amorphous insulators on GaN and silicon carbide", "design": {"channel": "4H-SiC", "host": "Si", "guest": "Al", "share": 0.1, "nitrogen": 1}, "what": "one periodic stack of amorphous Si₀.₉Al₀.₁N₁.₃ and 4H-SiC(0001), with two interfaces", "formula": "Al6C120H24N82Si171", "method": "Quenched from the melt with the learned potential PET-MAD, and partly relaxed in r²SCAN with the channel's inner planes held. The barriers use this stack's line-up, HSE06 edges for the channel, and dielectric-dependent PBE0 edges for the vibrating glass. The channel is two mirrored halves, whose backs are capped with hydrogen and face each other across a gap.", "check_against_measurements": {"summary": "Barriers for holes were compared with 18 photoemission values from three groups, mostly of simple oxides on GaN. A change of insulator within one group's values was 0.63 eV off, against 1.03 eV for predicting no change, but among the metal oxides alone it was hardly better than predicting no change. Barriers for electrons failed the same check (1.6 eV off, no better than no change), and oxynitrides, the interface's own dipole and the other properties are unchecked.", "properties": {"barrier for holes": {"bar": "missed, with an error in a change of 0.63 eV, where 0.5 was allowed and predicting no change gives 1.03", "least_change_taken_as_resolved": "0.65 eV"}}, "failed": {"barrier for electrons": "an error in a change of 1.63 eV, against a bar of 0.50 and 1.60 for predicting no change"}}, "known_limit": "Against 12 measured cases on GaN and SiC, ten of this method's conduction edges were within about 0.8 eV, as often high as low. MgO's was about 3 eV too low, and that of an oxide of Al and Ti 1.5 eV too high. So a change in the barrier for electrons between insulators was no better than predicting none.", "caveats": ["By our own rule, a cell is partly crystallised if its cations' strongest Bragg peak is over half a perfect crystal's. Glassy ones have 0.15 to 0.4 of it, and some lie between.", "The hybrid's gaps of these glasses can miss those of real films by about 2 eV either way. Silica's is 9.9 eV against a measured 8.9 (Afanas'ev and Stesmans, 2000), and MgO's barriers on GaN are 2.3 eV for holes and 0.1 for electrons, against a measured 1.2 and 2.8 (Supardan and colleagues, 2019)."], "quench_ps": 13.8, "partly_crystallised": false, "strongest_bragg_peak_of_the_cations": 0.333, "barriers_ev": {"electrons": 1.875, "holes": -0.271}, "r2scan_gap_at_one_k_point_ev": 1.139, "largest_force_left_ev_angstrom": 0.038, "structure_from_learned_potential": {"lattice_angstrom": [[9.228, 5.328, 0.0], [-9.228, 5.328, 0.0], [0.0, 0.0, 44.89]], "sites_fractional": [["Si", 0.0055, 0.5071, 0.6102], ["Si", 0.1723, 0.8375, 0.61], ["Si", 0.0043, 0.0048, 0.6117], ["Si", 0.1617, 0.332, 0.6109], ["Si", 0.3316, 0.6654, 0.6094], ["Si", 0.3398, 0.1697, 0.6106], ["Si", 0.4919, 0.4939, 0.6124], ["Si", 0.667, 0.8319, 0.609], ["Si", 0.5018, 0.0018, 0.6088], ["Si", 0.6775, 0.3346, 0.6105], ["Si", 0.8291, 0.6652, 0.6114], ["Si", 0.8327, 0.158, 0.6108], ["C", 0.1697, 0.6698, 0.5954], ["C", 0.3358, 0.0033, 0.5957], ["C", 0.1707, 0.1692, 0.5973], ["C", 0.3304, 0.4977, 0.597], ["C", 0.4992, 0.8329, 0.5963], ["C", 0.506, 0.3361, 0.5979], ["C", 0.6609, 0.6614, 0.5972], ["C", 0.8358, 0.9968, 0.5956], ["C", 0.6691, 0.1656, 0.596], ["C", 0.8367, 0.5036, 0.5962], ["C", 0.0003, 0.834, 0.5985], ["C", 0.9967, 0.3325, 0.5974], ["Si", 0.167, 0.6671, 0.5538], ["Si", 0.3336, 0.0007, 0.5539], ["Si", 0.1671, 0.1669, 0.5547], ["Si", 0.333, 0.4994, 0.5544], ["Si", 0.4996, 0.8333, 0.554], ["Si", 0.5013, 0.3344, 0.5548], ["Si", 0.6653, 0.665, 0.5546], ["Si", 0.8341, 0.9996, 0.5541], ["Si", 0.6673, 0.1667, 0.5541], ["Si", 0.8338, 0.5007, 0.5543], ["Si", 0.9996, 0.8334, 0.5551], ["Si", 0.999, 0.333, 0.5548], ["C", 0.1667, 0.5, 0.5405], ["C", 0.3333, 0.8333, 0.5405], ["C", 0.1667, 1.0, 0.5405], ["C", 0.3333, 0.3333, 0.5405], ["C", 0.5, 0.6667, 0.5405], ["C", 0.5, 0.1667, 0.5405], ["C", 0.6667, 0.5, 0.5405], ["C", 0.8333, 0.8333, 0.5405], ["C", 0.6667, 1.0, 0.5405], ["C", 0.8333, 0.3333, 0.5405], ["C", 0.0, 0.6667, 0.5405], ["C", 0.0, 0.1667, 0.5405], ["Si", 0.1667, 0.5, 0.4983], ["Si", 0.3333, 0.8333, 0.4983], ["Si", 0.1667, 1.0, 0.4983], ["Si", 0.3333, 0.3333, 0.4983], ["Si", 0.5, 0.6667, 0.4983], ["Si", 0.5, 0.1667, 0.4983], ["Si", 0.6667, 0.5, 0.4983], ["Si", 0.8333, 0.8333, 0.4983], ["Si", 0.6667, 1.0, 0.4983], ["Si", 0.8333, 0.3333, 0.4983], ["Si", 0.0, 0.6667, 0.4983], ["Si", 0.0, 0.1667, 0.4983], ["C", 0.1667, 0.6667, 0.4842], ["C", 0.3333, 0.0, 0.4842], ["C", 0.1667, 0.1667, 0.4842], ["C", 0.3333, 0.5, 0.4842], ["C", 0.5, 0.8333, 0.4842], ["C", 0.5, 0.3333, 0.4842], ["C", 0.6667, 0.6667, 0.4842], ["C", 0.8333, 0.0, 0.4842], ["C", 0.6667, 0.1667, 0.4842], ["C", 0.8333, 0.5, 0.4842], ["C", 0.0, 0.8333, 0.4842], ["C", 0.0, 0.3333, 0.4842], ["Si", 0.1667, 0.6667, 0.4422], ["Si", 0.3333, 0.0, 0.4422], ["Si", 0.1667, 0.1667, 0.4422], ["Si", 0.3333, 0.5, 0.4422], ["Si", 0.5, 0.8333, 0.4422], ["Si", 0.5, 0.3333, 0.4422], ["Si", 0.6667, 0.6667, 0.4422], ["Si", 0.8333, 0.0, 0.4422], ["Si", 0.6667, 0.1667, 0.4422], ["Si", 0.8333, 0.5, 0.4422], ["Si", 0.0, 0.8333, 0.4422], ["Si", 0.0, 0.3333, 0.4422], ["C", 1.0, 0.5, 0.4283], ["C", 0.1667, 0.8333, 0.4283], ["C", 0.0, 0.0, 0.4283], ["C", 0.1667, 0.3333, 0.4283], ["C", 0.3333, 0.6667, 0.4283], ["C", 0.3333, 0.1667, 0.4283], ["C", 0.5, 0.5, 0.4283], ["C", 0.6667, 0.8333, 0.4283], ["C", 0.5, 1.0, 0.4283], ["C", 0.6667, 0.3333, 0.4283], ["C", 0.8333, 0.6667, 0.4283], ["C", 0.8333, 0.1667, 0.4283], ["Si", 1.0, 0.5, 0.3861], ["Si", 0.1667, 0.8333, 0.3861], ["Si", 0.0, 0.0, 0.3861], ["Si", 0.1667, 0.3333, 0.3861], ["Si", 0.3333, 0.6667, 0.3861], ["Si", 0.3333, 0.1667, 0.3861], ["Si", 0.5, 0.5, 0.3861], ["Si", 0.6667, 0.8333, 0.3861], ["Si", 0.5, 1.0, 0.3861], ["Si", 0.6667, 0.3333, 0.3861], ["Si", 0.8333, 0.6667, 0.3861], ["Si", 0.8333, 0.1667, 0.3861], ["C", 0.1667, 0.6667, 0.3721], ["C", 0.3333, 0.0, 0.3721], ["C", 0.1667, 0.1667, 0.3721], ["C", 0.3333, 0.5, 0.3721], ["C", 0.5, 0.8333, 0.3721], ["C", 0.5, 0.3333, 0.3721], ["C", 0.6667, 0.6667, 0.3721], ["C", 0.8333, 0.0, 0.3721], ["C", 0.6667, 0.1667, 0.3721], ["C", 0.8333, 0.5, 0.3721], ["C", 0.0, 0.8333, 0.3721], ["C", 0.0, 0.3333, 0.3721], ["H", 0.1667, 0.6667, 0.3482], ["H", 0.3333, 0.0, 0.3482], ["H", 0.1667, 0.1667, 0.3482], ["H", 0.3333, 0.5, 0.3482], ["H", 0.5, 0.8333, 0.3482], ["H", 0.5, 0.3333, 0.3482], ["H", 0.6667, 0.6667, 0.3482], ["H", 0.8333, 0.0, 0.3482], ["H", 0.6667, 0.1667, 0.3482], ["H", 0.8333, 0.5, 0.3482], ["H", 0.0, 0.8333, 0.3482], ["H", 0.0, 0.3333, 0.3482], ["Si", 0.9977, 0.5078, 0.9984], ["Si", 0.1617, 0.8316, 0.9975], ["Si", 0.9965, 0.0112, 0.9994], ["Si", 0.1655, 0.3367, 0.0004], ["Si", 0.334, 0.6714, 0.9997], ["Si", 0.3241, 0.1639, 0.9994], ["Si", 0.497, 0.5014, 0.0041], ["Si", 0.6691, 0.8471, 0.0009], ["Si", 0.4918, 0.0039, 0.9997], ["Si", 0.6632, 0.3369, 0.0019], ["Si", 0.8277, 0.6751, 0.9979], ["Si", 0.8309, 0.1795, 0.0005], ["C", 0.1657, 0.6695, 0.0126], ["C", 0.326, 0.9996, 0.0135], ["C", 0.1641, 0.1709, 0.0145], ["C", 0.3299, 0.5046, 0.0146], ["C", 0.4972, 0.8384, 0.0138], ["C", 0.4942, 0.3311, 0.015], ["C", 0.6648, 0.6748, 0.0144], ["C", 0.8334, 0.0106, 0.0147], ["C", 0.6609, 0.1689, 0.0142], ["C", 0.8319, 0.5081, 0.0138], ["C", 0.9974, 0.8393, 0.0112], ["C", 0.0002, 0.3419, 0.0134], ["Si", 0.1664, 0.667, 0.0556], ["Si", 0.3318, 0.9997, 0.0558], ["Si", 0.1662, 0.1671, 0.0563], ["Si", 0.3323, 0.5009, 0.0566], ["Si", 0.4993, 0.834, 0.0561], ["Si", 0.4988, 0.3319, 0.0567], ["Si", 0.6673, 0.6686, 0.0563], ["Si", 0.8338, 0.0021, 0.0564], ["Si", 0.6655, 0.1666, 0.0563], ["Si", 0.8336, 0.5021, 0.0558], ["Si", 0.9996, 0.8342, 0.055], ["Si", 0.0001, 0.335, 0.0559], ["C", 0.1667, 0.5, 0.07], ["C", 0.3333, 0.8333, 0.07], ["C", 0.1667, 1.0, 0.07], ["C", 0.3333, 0.3333, 0.07], ["C", 0.5, 0.6667, 0.07], ["C", 0.5, 0.1667, 0.07], ["C", 0.6667, 0.5, 0.07], ["C", 0.8333, 0.8333, 0.07], ["C", 0.6667, 1.0, 0.07], ["C", 0.8333, 0.3333, 0.07], ["C", 0.0, 0.6667, 0.07], ["C", 0.0, 0.1667, 0.07], ["Si", 0.1667, 0.5, 0.1122], ["Si", 0.3333, 0.8333, 0.1122], ["Si", 0.1667, 1.0, 0.1122], ["Si", 0.3333, 0.3333, 0.1122], ["Si", 0.5, 0.6667, 0.1122], ["Si", 0.5, 0.1667, 0.1122], ["Si", 0.6667, 0.5, 0.1122], ["Si", 0.8333, 0.8333, 0.1122], ["Si", 0.6667, 1.0, 0.1122], ["Si", 0.8333, 0.3333, 0.1122], ["Si", 0.0, 0.6667, 0.1122], ["Si", 0.0, 0.1667, 0.1122], ["C", 0.1667, 0.6667, 0.1262], ["C", 0.3333, 0.0, 0.1262], ["C", 0.1667, 0.1667, 0.1262], ["C", 0.3333, 0.5, 0.1262], ["C", 0.5, 0.8333, 0.1262], ["C", 0.5, 0.3333, 0.1262], ["C", 0.6667, 0.6667, 0.1262], ["C", 0.8333, 0.0, 0.1262], ["C", 0.6667, 0.1667, 0.1262], ["C", 0.8333, 0.5, 0.1262], ["C", 0.0, 0.8333, 0.1262], ["C", 0.0, 0.3333, 0.1262], ["Si", 0.1667, 0.6667, 0.1683], ["Si", 0.3333, 0.0, 0.1683], ["Si", 0.1667, 0.1667, 0.1683], ["Si", 0.3333, 0.5, 0.1683], ["Si", 0.5, 0.8333, 0.1683], ["Si", 0.5, 0.3333, 0.1683], ["Si", 0.6667, 0.6667, 0.1683], ["Si", 0.8333, 0.0, 0.1683], ["Si", 0.6667, 0.1667, 0.1683], ["Si", 0.8333, 0.5, 0.1683], ["Si", 0.0, 0.8333, 0.1683], ["Si", 0.0, 0.3333, 0.1683], ["C", 1.0, 0.5, 0.1822], ["C", 0.1667, 0.8333, 0.1822], ["C", 0.0, 0.0, 0.1822], ["C", 0.1667, 0.3333, 0.1822], ["C", 0.3333, 0.6667, 0.1822], ["C", 0.3333, 0.1667, 0.1822], ["C", 0.5, 0.5, 0.1822], ["C", 0.6667, 0.8333, 0.1822], ["C", 0.5, 1.0, 0.1822], ["C", 0.6667, 0.3333, 0.1822], ["C", 0.8333, 0.6667, 0.1822], ["C", 0.8333, 0.1667, 0.1822], ["Si", 1.0, 0.5, 0.2244], ["Si", 0.1667, 0.8333, 0.2244], ["Si", 0.0, 0.0, 0.2244], ["Si", 0.1667, 0.3333, 0.2244], ["Si", 0.3333, 0.6667, 0.2244], ["Si", 0.3333, 0.1667, 0.2244], ["Si", 0.5, 0.5, 0.2244], ["Si", 0.6667, 0.8333, 0.2244], ["Si", 0.5, 1.0, 0.2244], ["Si", 0.6667, 0.3333, 0.2244], ["Si", 0.8333, 0.6667, 0.2244], ["Si", 0.8333, 0.1667, 0.2244], ["C", 0.1667, 0.6667, 0.2384], ["C", 0.3333, 0.0, 0.2384], ["C", 0.1667, 0.1667, 0.2384], ["C", 0.3333, 0.5, 0.2384], ["C", 0.5, 0.8333, 0.2384], ["C", 0.5, 0.3333, 0.2384], ["C", 0.6667, 0.6667, 0.2384], ["C", 0.8333, 0.0, 0.2384], ["C", 0.6667, 0.1667, 0.2384], ["C", 0.8333, 0.5, 0.2384], ["C", 0.0, 0.8333, 0.2384], ["C", 0.0, 0.3333, 0.2384], ["H", 0.1667, 0.6667, 0.2622], ["H", 0.3333, 0.0, 0.2622], ["H", 0.1667, 0.1667, 0.2622], ["H", 0.3333, 0.5, 0.2622], ["H", 0.5, 0.8333, 0.2622], ["H", 0.5, 0.3333, 0.2622], ["H", 0.6667, 0.6667, 0.2622], ["H", 0.8333, 0.0, 0.2622], ["H", 0.6667, 0.1667, 0.2622], ["H", 0.8333, 0.5, 0.2622], ["H", 0.0, 0.8333, 0.2622], ["H", 0.0, 0.3333, 0.2622], ["N", 0.2966, 0.0, 0.9071], ["N", 0.9324, 0.9134, 0.7556], ["Si", 0.6573, 0.3804, 0.8885], ["N", 0.0396, 0.7798, 0.8518], ["Si", 0.9904, 0.1392, 0.8883], ["Al", 0.2429, 0.9092, 0.8689], ["N", 0.7983, 0.373, 0.9107], ["Si", 0.0991, 0.1873, 0.6726], ["N", 0.6419, 0.5172, 0.9158], ["N", 0.1508, 0.167, 0.9075], ["Al", 0.6425, 0.6469, 0.669], ["Si", 0.9353, 0.6365, 0.8758], ["Si", 0.5892, 0.4383, 0.728], ["N", 0.2603, 0.2675, 0.6944], ["N", 0.7896, 0.6601, 0.9597], ["Si", 0.5338, 0.1454, 0.7166], ["N", 0.5161, 0.5615, 0.8601], ["Si", 0.0731, 0.6633, 0.9355], ["Si", 0.7952, 0.9622, 0.8353], ["Si", 0.4481, 0.3925, 0.7891], ["N", 0.5994, 0.581, 0.7094], ["Si", 0.1569, 0.1695, 0.9461], ["N", 0.8269, 0.0461, 0.9104], ["Si", 0.336, 0.6919, 0.7168], ["Si", 0.2441, 0.1332, 0.8214], ["Si", 0.0012, 0.6264, 0.8235], ["N", 0.0739, 0.9965, 0.8081], ["Si", 0.3511, 0.6723, 0.9159], ["N", 0.5084, 0.0094, 0.6491], ["N", 0.1583, 0.3376, 0.6495], ["N", 0.5792, 0.3391, 0.7977], ["N", 0.436, 0.3671, 0.7511], ["Si", 0.6401, 0.4866, 0.9527], ["Si", 0.7303, 0.1346, 0.7815], ["N", 0.9843, 0.5101, 0.9593], ["N", 0.2073, 0.8491, 0.648], ["N", 0.2497, 0.0774, 0.8562], ["N", 0.8869, 0.573, 0.697], ["Si", 0.3836, 0.4954, 0.8319], ["N", 0.6631, 0.8252, 0.6476], ["N", 0.8093, 0.3089, 0.7939], ["N", 0.3701, 0.6701, 0.9593], ["N", 0.9513, 0.1067, 0.6991], ["Si", 0.9836, 0.9028, 0.8384], ["N", 0.9566, 0.0366, 0.8568], ["N", 0.1752, 0.8501, 0.7552], ["Si", 0.0169, 0.9983, 0.7238], ["Si", 0.2056, 0.8876, 0.7174], ["Al", 0.5054, 0.833, 0.6642], ["N", 0.1822, 0.0972, 0.7418], ["Si", 0.8493, 0.5053, 0.6625], ["Si", 0.8318, 0.9747, 0.6675], ["N", 0.7382, 0.7723, 0.8943], ["Si", 0.8372, 0.1706, 0.7168], ["Si", 0.7004, 0.6715, 0.8594], ["Si", 0.3515, 0.491, 0.951], ["N", 0.5407, 0.3058, 0.7008], ["Si", 0.5205, 0.9352, 0.8332], ["N", 0.6748, 0.1339, 0.6989], ["Si", 0.7991, 0.6935, 0.921], ["N", 0.4614, 0.4784, 0.6543], ["N", 0.2186, 0.7432, 0.7008], ["N", 0.7948, 0.0884, 0.75], ["N", 0.9837, 0.5194, 0.8597], ["Al", 0.9032, 0.7487, 0.6889], ["N", 0.8046, 0.6388, 0.6502], ["N", 0.3386, 0.6967, 0.7553], ["N", 0.5571, 0.1296, 0.7531], ["N", 0.8644, 0.5874, 0.8023], ["N", 0.7569, 0.5503, 0.8667], ["Si", 0.3483, 0.0082, 0.6634], ["N", 0.0181, 0.5463, 0.6483], ["N", 0.8298, 0.2001, 0.9616], ["N", 0.5062, 0.7813, 0.7024], ["N", 0.0008, 0.0281, 0.6498], ["N", 0.9882, 0.0471, 0.9614], ["N", 0.2872, 0.1272, 0.9608], ["N", 0.6907, 0.2695, 0.8639], ["N", 0.6572, 0.9479, 0.8574], ["N", 0.6378, 0.7876, 0.757], ["Si", 0.1793, 0.6976, 0.7674], ["N", 0.0674, 0.9005, 0.7011], ["N", 0.1673, 0.8174, 0.9584], ["Si", 0.1387, 0.9824, 0.7726], ["N", 0.3573, 0.8537, 0.8515], ["N", 0.1603, 0.6773, 0.8057], ["N", 0.4638, 0.7915, 0.8091], ["N", 0.2446, 0.5186, 0.7021], ["N", 0.7175, 0.3327, 0.6486], ["N", 0.9333, 0.3507, 0.7141], ["N", 0.6808, 0.8952, 0.9631], ["Al", 0.6751, 0.2722, 0.8249], ["Si", 0.6343, 0.75, 0.7196], ["Si", 0.1049, 0.4299, 0.731], ["N", 0.1537, 0.3326, 0.7502], ["N", 0.5694, 0.0835, 0.8102], ["Si", 0.7652, 0.4381, 0.7831], ["N", 0.9583, 0.6934, 0.912], ["N", 0.0557, 0.5499, 0.7479], ["N", 0.6716, 0.3508, 0.9635], ["Si", 0.4155, 0.3017, 0.6757], ["N", 0.9996, 0.3025, 0.8817], ["Si", 0.8006, 0.9444, 0.7673], ["Si", 0.518, 0.8626, 0.9497], ["N", 0.4597, 0.3078, 0.8911], ["N", 0.2669, 0.5486, 0.8451], ["N", 0.3681, 0.0209, 0.7012], ["Si", 0.8346, 0.05, 0.948], ["Si", 0.4835, 0.4791, 0.8943], ["Si", 0.8991, 0.486, 0.7271], ["N", 0.3214, 0.3186, 0.8189], ["Si", 0.2934, 0.4872, 0.6682], ["Si", 0.1763, 0.6877, 0.6646], ["Si", 0.2949, 0.148, 0.8908], ["Si", 0.3025, 0.7077, 0.8281], ["Si", 0.8236, 0.3516, 0.947], ["N", 0.7805, 0.0157, 0.8009], ["N", 0.4687, 0.56, 0.7974], ["N", 0.3231, 0.6594, 0.6497], ["Si", 0.2603, 0.2774, 0.7359], ["N", 0.5113, 0.8327, 0.9122], ["N", 0.8085, 0.122, 0.6489], ["N", 0.7442, 0.4562, 0.7459], ["N", 0.3594, 0.1644, 0.6491], ["N", 0.7943, 0.7974, 0.8328], ["Si", 0.3067, 0.9847, 0.9442], ["N", 0.3662, 0.5174, 0.9131], ["N", 0.4911, 0.4833, 0.9663], ["Si", 0.4846, 0.1455, 0.7844], ["N", 0.4631, 0.9817, 0.9608], ["N", 0.3136, 0.0888, 0.7915], ["N", 0.1947, 0.3396, 0.9617], ["Al", 0.1356, 0.4965, 0.875], ["Si", 0.6794, 0.8993, 0.8932], ["Si", 0.8615, 0.3378, 0.8778], ["N", 0.7822, 0.8303, 0.6944], ["Si", 0.6849, 0.1638, 0.662], ["Si", 0.4815, 0.7084, 0.7784], ["N", 0.183, 0.6368, 0.9087]]}, "structure_after_r2scan": {"lattice_angstrom": [[9.228, 5.328, 0.0], [-9.228, 5.328, 0.0], [0.0, 0.0, 44.89]], "sites_fractional": [["Si", 0.0041, 0.5048, 0.6104], ["Si", 0.1715, 0.8349, 0.6098], ["Si", 0.0046, 0.002, 0.6117], ["Si", 0.1624, 0.329, 0.6113], ["Si", 0.3309, 0.6629, 0.6092], ["Si", 0.3402, 0.1682, 0.6105], ["Si", 0.4951, 0.494, 0.6129], ["Si", 0.6678, 0.8303, 0.6086], ["Si", 0.5025, 0.0002, 0.6087], ["Si", 0.6793, 0.3337, 0.6113], ["Si", 0.8263, 0.6587, 0.6109], ["Si", 0.8338, 0.1561, 0.611], ["C", 0.1694, 0.6674, 0.5953], ["C", 0.3362, 0.0019, 0.5955], ["C", 0.1711, 0.1672, 0.5971], ["C", 0.3316, 0.4959, 0.5973], ["C", 0.4989, 0.8311, 0.5961], ["C", 0.5072, 0.3354, 0.5982], ["C", 0.6612, 0.6606, 0.5964], ["C", 0.8367, 0.9957, 0.5954], ["C", 0.6698, 0.1642, 0.5961], ["C", 0.8371, 0.4999, 0.5955], ["C", 0.9995, 0.8308, 0.5984], ["C", 0.9979, 0.3311, 0.5977], ["Si", 0.1668, 0.6666, 0.5539], ["Si", 0.3337, 0.0005, 0.554], ["Si", 0.1672, 0.1666, 0.5548], ["Si", 0.3333, 0.499, 0.5547], ["Si", 0.4994, 0.8329, 0.5541], ["Si", 0.5019, 0.3347, 0.5551], ["Si", 0.6651, 0.6647, 0.5545], ["Si", 0.8343, 0.9994, 0.5541], ["Si", 0.6675, 0.1666, 0.5543], ["Si", 0.8339, 0.4998, 0.5542], ["Si", 0.9995, 0.8328, 0.5553], ["Si", 0.999, 0.3327, 0.555], ["C", 0.1667, 0.5, 0.5405], ["C", 0.3333, 0.8333, 0.5405], ["C", 0.1667, 1.0, 0.5405], ["C", 0.3333, 0.3333, 0.5405], ["C", 0.5, 0.6667, 0.5405], ["C", 0.5, 0.1667, 0.5405], ["C", 0.6667, 0.5, 0.5405], ["C", 0.8333, 0.8333, 0.5405], ["C", 0.6667, 1.0, 0.5405], ["C", 0.8333, 0.3333, 0.5405], ["C", 0.0, 0.6667, 0.5405], ["C", 0.0, 0.1667, 0.5405], ["Si", 0.1667, 0.5, 0.4983], ["Si", 0.3333, 0.8333, 0.4983], ["Si", 0.1667, 1.0, 0.4983], ["Si", 0.3333, 0.3333, 0.4983], ["Si", 0.5, 0.6667, 0.4983], ["Si", 0.5, 0.1667, 0.4983], ["Si", 0.6667, 0.5, 0.4983], ["Si", 0.8333, 0.8333, 0.4983], ["Si", 0.6667, 1.0, 0.4983], ["Si", 0.8333, 0.3333, 0.4983], ["Si", 0.0, 0.6667, 0.4983], ["Si", 0.0, 0.1667, 0.4983], ["C", 0.1667, 0.6667, 0.4842], ["C", 0.3333, 0.0, 0.4842], ["C", 0.1667, 0.1667, 0.4842], ["C", 0.3333, 0.5, 0.4842], ["C", 0.5, 0.8333, 0.4842], ["C", 0.5, 0.3333, 0.4842], ["C", 0.6667, 0.6667, 0.4842], ["C", 0.8333, 0.0, 0.4842], ["C", 0.6667, 0.1667, 0.4842], ["C", 0.8333, 0.5, 0.4842], ["C", 0.0, 0.8333, 0.4842], ["C", 0.0, 0.3333, 0.4842], ["Si", 0.1667, 0.6667, 0.4422], ["Si", 0.3333, 0.0, 0.4422], ["Si", 0.1667, 0.1667, 0.4422], ["Si", 0.3333, 0.5, 0.4422], ["Si", 0.5, 0.8333, 0.4422], ["Si", 0.5, 0.3333, 0.4422], ["Si", 0.6667, 0.6667, 0.4422], ["Si", 0.8333, 0.0, 0.4422], ["Si", 0.6667, 0.1667, 0.4422], ["Si", 0.8333, 0.5, 0.4422], ["Si", 0.0, 0.8333, 0.4422], ["Si", 0.0, 0.3333, 0.4422], ["C", 1.0, 0.5, 0.4283], ["C", 0.1667, 0.8333, 0.4283], ["C", 0.0, 0.0, 0.4283], ["C", 0.1667, 0.3333, 0.4283], ["C", 0.3333, 0.6667, 0.4283], ["C", 0.3333, 0.1667, 0.4283], ["C", 0.5, 0.5, 0.4283], ["C", 0.6667, 0.8333, 0.4283], ["C", 0.5, 1.0, 0.4283], ["C", 0.6667, 0.3333, 0.4283], ["C", 0.8333, 0.6667, 0.4283], ["C", 0.8333, 0.1667, 0.4283], ["Si", 1.0, 0.5, 0.3861], ["Si", 0.1667, 0.8333, 0.3861], ["Si", 0.0, 0.0, 0.3861], ["Si", 0.1667, 0.3333, 0.3861], ["Si", 0.3333, 0.6667, 0.3861], ["Si", 0.3333, 0.1667, 0.3861], ["Si", 0.5, 0.5, 0.3861], ["Si", 0.6667, 0.8333, 0.3861], ["Si", 0.5, 1.0, 0.3861], ["Si", 0.6667, 0.3333, 0.3861], ["Si", 0.8333, 0.6667, 0.3861], ["Si", 0.8333, 0.1667, 0.3861], ["C", 0.1667, 0.6667, 0.3721], ["C", 0.3333, 0.0, 0.3721], ["C", 0.1667, 0.1667, 0.3721], ["C", 0.3333, 0.5, 0.3721], ["C", 0.5, 0.8333, 0.3721], ["C", 0.5, 0.3333, 0.3721], ["C", 0.6667, 0.6667, 0.3721], ["C", 0.8333, 0.0, 0.3721], ["C", 0.6667, 0.1667, 0.3721], ["C", 0.8333, 0.5, 0.3721], ["C", 0.0, 0.8333, 0.3721], ["C", 0.0, 0.3333, 0.3721], ["H", 0.1667, 0.6667, 0.3482], ["H", 0.3333, 0.0, 0.3482], ["H", 0.1667, 0.1667, 0.3482], ["H", 0.3333, 0.5, 0.3482], ["H", 0.5, 0.8333, 0.3482], ["H", 0.5, 0.3333, 0.3482], ["H", 0.6667, 0.6667, 0.3482], ["H", 0.8333, 0.0, 0.3482], ["H", 0.6667, 0.1667, 0.3482], ["H", 0.8333, 0.5, 0.3482], ["H", 0.0, 0.8333, 0.3482], ["H", 0.0, 0.3333, 0.3482], ["Si", 0.9992, 0.5041, 0.9986], ["Si", 0.1627, 0.8272, 0.9975], ["Si", 0.9979, 0.0074, 0.9995], ["Si", 0.1668, 0.3324, 0.0001], ["Si", 0.336, 0.6676, 0.9996], ["Si", 0.3258, 0.1598, 0.9994], ["Si", 0.4986, 0.4976, 0.0038], ["Si", 0.6706, 0.8435, 0.0009], ["Si", 0.4936, 0.9995, 0.9996], ["Si", 0.6652, 0.3335, 0.0019], ["Si", 0.8289, 0.6709, 0.9978], ["Si", 0.8322, 0.1751, 0.0005], ["C", 0.1673, 0.6661, 0.0128], ["C", 0.3277, 0.9959, 0.0136], ["C", 0.1656, 0.1675, 0.0147], ["C", 0.3313, 0.5009, 0.0146], ["C", 0.4988, 0.835, 0.014], ["C", 0.4958, 0.328, 0.015], ["C", 0.666, 0.6715, 0.0142], ["C", 0.8346, 0.0071, 0.0149], ["C", 0.6624, 0.1654, 0.0142], ["C", 0.8335, 0.5049, 0.014], ["C", 0.9986, 0.836, 0.0112], ["C", 0.0014, 0.3381, 0.0134], ["Si", 0.1667, 0.6663, 0.0555], ["Si", 0.332, 0.999, 0.0558], ["Si", 0.1664, 0.1665, 0.0562], ["Si", 0.3323, 0.5003, 0.0565], ["Si", 0.4995, 0.8334, 0.0561], ["Si", 0.4988, 0.3312, 0.0566], ["Si", 0.6673, 0.668, 0.0562], ["Si", 0.8339, 0.0015, 0.0564], ["Si", 0.6655, 0.1659, 0.0562], ["Si", 0.8339, 0.5016, 0.0558], ["Si", 0.9997, 0.8335, 0.0549], ["Si", 0.0004, 0.3343, 0.0558], ["C", 0.1667, 0.5, 0.07], ["C", 0.3333, 0.8333, 0.07], ["C", 0.1667, 1.0, 0.07], ["C", 0.3333, 0.3333, 0.07], ["C", 0.5, 0.6667, 0.07], ["C", 0.5, 0.1667, 0.07], ["C", 0.6667, 0.5, 0.07], ["C", 0.8333, 0.8333, 0.07], ["C", 0.6667, 1.0, 0.07], ["C", 0.8333, 0.3333, 0.07], ["C", 0.0, 0.6667, 0.07], ["C", 0.0, 0.1667, 0.07], ["Si", 0.1667, 0.5, 0.1122], ["Si", 0.3333, 0.8333, 0.1122], ["Si", 0.1667, 1.0, 0.1122], ["Si", 0.3333, 0.3333, 0.1122], ["Si", 0.5, 0.6667, 0.1122], ["Si", 0.5, 0.1667, 0.1122], ["Si", 0.6667, 0.5, 0.1122], ["Si", 0.8333, 0.8333, 0.1122], ["Si", 0.6667, 1.0, 0.1122], ["Si", 0.8333, 0.3333, 0.1122], ["Si", 0.0, 0.6667, 0.1122], ["Si", 0.0, 0.1667, 0.1122], ["C", 0.1667, 0.6667, 0.1262], ["C", 0.3333, 0.0, 0.1262], ["C", 0.1667, 0.1667, 0.1262], ["C", 0.3333, 0.5, 0.1262], ["C", 0.5, 0.8333, 0.1262], ["C", 0.5, 0.3333, 0.1262], ["C", 0.6667, 0.6667, 0.1262], ["C", 0.8333, 0.0, 0.1262], ["C", 0.6667, 0.1667, 0.1262], ["C", 0.8333, 0.5, 0.1262], ["C", 0.0, 0.8333, 0.1262], ["C", 0.0, 0.3333, 0.1262], ["Si", 0.1667, 0.6667, 0.1683], ["Si", 0.3333, 0.0, 0.1683], ["Si", 0.1667, 0.1667, 0.1683], ["Si", 0.3333, 0.5, 0.1683], ["Si", 0.5, 0.8333, 0.1683], ["Si", 0.5, 0.3333, 0.1683], ["Si", 0.6667, 0.6667, 0.1683], ["Si", 0.8333, 0.0, 0.1683], ["Si", 0.6667, 0.1667, 0.1683], ["Si", 0.8333, 0.5, 0.1683], ["Si", 0.0, 0.8333, 0.1683], ["Si", 0.0, 0.3333, 0.1683], ["C", 1.0, 0.5, 0.1822], ["C", 0.1667, 0.8333, 0.1822], ["C", 0.0, 0.0, 0.1822], ["C", 0.1667, 0.3333, 0.1822], ["C", 0.3333, 0.6667, 0.1822], ["C", 0.3333, 0.1667, 0.1822], ["C", 0.5, 0.5, 0.1822], ["C", 0.6667, 0.8333, 0.1822], ["C", 0.5, 1.0, 0.1822], ["C", 0.6667, 0.3333, 0.1822], ["C", 0.8333, 0.6667, 0.1822], ["C", 0.8333, 0.1667, 0.1822], ["Si", 1.0, 0.5, 0.2244], ["Si", 0.1667, 0.8333, 0.2244], ["Si", 0.0, 0.0, 0.2244], ["Si", 0.1667, 0.3333, 0.2244], ["Si", 0.3333, 0.6667, 0.2244], ["Si", 0.3333, 0.1667, 0.2244], ["Si", 0.5, 0.5, 0.2244], ["Si", 0.6667, 0.8333, 0.2244], ["Si", 0.5, 1.0, 0.2244], ["Si", 0.6667, 0.3333, 0.2244], ["Si", 0.8333, 0.6667, 0.2244], ["Si", 0.8333, 0.1667, 0.2244], ["C", 0.1667, 0.6667, 0.2384], ["C", 0.3333, 0.0, 0.2384], ["C", 0.1667, 0.1667, 0.2384], ["C", 0.3333, 0.5, 0.2384], ["C", 0.5, 0.8333, 0.2384], ["C", 0.5, 0.3333, 0.2384], ["C", 0.6667, 0.6667, 0.2384], ["C", 0.8333, 0.0, 0.2384], ["C", 0.6667, 0.1667, 0.2384], ["C", 0.8333, 0.5, 0.2384], ["C", 0.0, 0.8333, 0.2384], ["C", 0.0, 0.3333, 0.2384], ["H", 0.1667, 0.6667, 0.2622], ["H", 0.3333, 0.0, 0.2622], ["H", 0.1667, 0.1667, 0.2622], ["H", 0.3333, 0.5, 0.2622], ["H", 0.5, 0.8333, 0.2622], ["H", 0.5, 0.3333, 0.2622], ["H", 0.6667, 0.6667, 0.2622], ["H", 0.8333, 0.0, 0.2622], ["H", 0.6667, 0.1667, 0.2622], ["H", 0.8333, 0.5, 0.2622], ["H", 0.0, 0.8333, 0.2622], ["H", 0.0, 0.3333, 0.2622], ["N", 0.3006, 0.9892, 0.9075], ["N", 0.9007, 0.8739, 0.7483], ["Si", 0.663, 0.37, 0.8887], ["N", 0.049, 0.7678, 0.8519], ["Si", 0.9964, 0.1265, 0.8879], ["Al", 0.2507, 0.8994, 0.8692], ["N", 0.8029, 0.3615, 0.9108], ["Si", 0.1013, 0.182, 0.6732], ["N", 0.647, 0.5081, 0.9156], ["N", 0.1552, 0.1564, 0.9078], ["Al", 0.6579, 0.6516, 0.669], ["Si", 0.9422, 0.6256, 0.8759], ["Si", 0.5958, 0.4276, 0.7287], ["N", 0.2586, 0.2514, 0.6958], ["N", 0.7915, 0.6538, 0.9596], ["Si", 0.5294, 0.1363, 0.7153], ["N", 0.5223, 0.5488, 0.8601], ["Si", 0.0785, 0.6558, 0.9356], ["Si", 0.8048, 0.9473, 0.8356], ["Si", 0.4579, 0.3834, 0.7893], ["N", 0.6375, 0.59, 0.7123], ["Si", 0.1602, 0.1631, 0.9462], ["N", 0.8333, 0.0364, 0.9103], ["Si", 0.3317, 0.6797, 0.7167], ["Si", 0.2537, 0.123, 0.8222], ["Si", 0.0088, 0.6147, 0.8236], ["N", 0.087, 0.9796, 0.807], ["Si", 0.3568, 0.6649, 0.9142], ["N", 0.5103, 0.0068, 0.6489], ["N", 0.1628, 0.333, 0.6499], ["N", 0.5915, 0.3308, 0.7981], ["N", 0.441, 0.3587, 0.7513], ["Si", 0.6426, 0.4798, 0.9525], ["Si", 0.7629, 0.1319, 0.7855], ["N", 0.9871, 0.5041, 0.9596], ["N", 0.2109, 0.8467, 0.6474], ["N", 0.2561, 0.0668, 0.857], ["N", 0.887, 0.5715, 0.6985], ["Si", 0.3897, 0.4848, 0.8318], ["N", 0.6639, 0.8228, 0.6467], ["N", 0.8267, 0.3067, 0.7956], ["N", 0.3754, 0.6645, 0.9596], ["N", 0.9555, 0.101, 0.6998], ["Si", 0.9929, 0.8882, 0.8375], ["N", 0.9667, 0.0226, 0.8566], ["N", 0.1861, 0.8411, 0.7552], ["Si", 0.0256, 0.9955, 0.7248], ["Si", 0.202, 0.8748, 0.7163], ["Al", 0.5065, 0.8281, 0.6638], ["N", 0.18, 0.088, 0.7458], ["Si", 0.8495, 0.511, 0.6634], ["Si", 0.834, 0.9696, 0.6672], ["N", 0.7431, 0.7627, 0.8943], ["Si", 0.8358, 0.1607, 0.7171], ["Si", 0.7066, 0.6591, 0.8594], ["Si", 0.3549, 0.4862, 0.9509], ["N", 0.5427, 0.3014, 0.7002], ["Si", 0.5301, 0.9253, 0.8328], ["N", 0.6732, 0.1228, 0.6987], ["Si", 0.8039, 0.6842, 0.9207], ["N", 0.4628, 0.4783, 0.6558], ["N", 0.2172, 0.733, 0.7005], ["N", 0.7983, 0.0825, 0.7512], ["N", 0.9885, 0.5066, 0.8598], ["Al", 0.8694, 0.7326, 0.7119], ["N", 0.7863, 0.6165, 0.6475], ["N", 0.3377, 0.6822, 0.7553], ["N", 0.5462, 0.1213, 0.7507], ["N", 0.8746, 0.5838, 0.8024], ["N", 0.764, 0.5396, 0.8672], ["Si", 0.349, 0.005, 0.6625], ["N", 0.0162, 0.5467, 0.6483], ["N", 0.8319, 0.1939, 0.9615], ["N", 0.4996, 0.7672, 0.7017], ["N", 0.0034, 0.0272, 0.6497], ["N", 0.9911, 0.0434, 0.9616], ["N", 0.2885, 0.1192, 0.961], ["N", 0.695, 0.2581, 0.8641], ["N", 0.667, 0.9377, 0.857], ["N", 0.628, 0.7806, 0.7567], ["Si", 0.1822, 0.684, 0.7675], ["N", 0.0578, 0.8831, 0.7029], ["N", 0.17, 0.8104, 0.9585], ["Si", 0.1783, 0.9789, 0.7743], ["N", 0.3674, 0.8469, 0.8517], ["N", 0.1675, 0.6651, 0.806], ["N", 0.469, 0.7805, 0.8093], ["N", 0.2455, 0.507, 0.7022], ["N", 0.724, 0.3299, 0.6489], ["N", 0.935, 0.3404, 0.7138], ["N", 0.6834, 0.8906, 0.9632], ["Al", 0.6842, 0.2635, 0.8252], ["Si", 0.6313, 0.7478, 0.7192], ["Si", 0.1064, 0.4184, 0.7309], ["N", 0.1571, 0.3257, 0.751], ["N", 0.5915, 0.0755, 0.8091], ["Si", 0.7785, 0.4327, 0.7836], ["N", 0.9629, 0.6831, 0.9121], ["N", 0.0575, 0.5397, 0.7476], ["N", 0.6756, 0.3457, 0.9636], ["Si", 0.4147, 0.297, 0.676], ["N", 0.0041, 0.289, 0.8812], ["Si", 0.7947, 0.9268, 0.7656], ["Si", 0.5198, 0.8542, 0.9495], ["N", 0.4641, 0.2965, 0.8922], ["N", 0.275, 0.5396, 0.8459], ["N", 0.3633, 0.0124, 0.7001], ["Si", 0.8375, 0.044, 0.9479], ["Si", 0.488, 0.4681, 0.8944], ["Si", 0.9021, 0.4752, 0.7265], ["N", 0.3299, 0.3075, 0.8191], ["Si", 0.2962, 0.4872, 0.6676], ["Si", 0.1738, 0.6851, 0.6642], ["Si", 0.2995, 0.1371, 0.8914], ["Si", 0.3098, 0.6984, 0.8286], ["Si", 0.8275, 0.3457, 0.9472], ["N", 0.8025, 0.0042, 0.8009], ["N", 0.4726, 0.549, 0.7974], ["N", 0.3217, 0.6554, 0.6494], ["Si", 0.262, 0.2684, 0.7372], ["N", 0.5174, 0.8245, 0.912], ["N", 0.8105, 0.117, 0.649], ["N", 0.7502, 0.4442, 0.7467], ["N", 0.3605, 0.1623, 0.6488], ["N", 0.8025, 0.7835, 0.8329], ["Si", 0.3096, 0.9771, 0.9446], ["N", 0.3722, 0.5103, 0.9129], ["N", 0.4937, 0.4769, 0.966], ["Si", 0.5039, 0.1401, 0.7839], ["N", 0.4647, 0.9736, 0.9608], ["N", 0.3353, 0.0796, 0.7945], ["N", 0.1984, 0.334, 0.9616], ["Al", 0.1396, 0.4832, 0.8748], ["Si", 0.6862, 0.89, 0.893], ["Si", 0.8661, 0.3255, 0.8779], ["N", 0.773, 0.8277, 0.6933], ["Si", 0.689, 0.1611, 0.6621], ["Si", 0.4783, 0.6951, 0.7783], ["N", 0.1867, 0.6265, 0.9088]]}, "definitions": "The barrier for holes is the channel's valence edge less the insulator's, and that for electrons is the insulator's conduction edge less the channel's. By our own rule, the glass's valence edge passes over one filled level for every 20 anions, which in oxides usually puts it 0.2 to 0.7 eV under the highest, and with nitrogen can put it further. Its conduction edge passes over up to as many empty levels that are spread over fewer than ten atoms.", "run_times": ["r²SCAN and HSE06 on the channel's crystal (8 atoms): 8 s on 16 vCPUs (Intel Xeon).", "melt, quench and vibrations of the glass with PET-MAD, 6 runs (131 atoms): 1,105 to 1,220 s each on 4 vCPUs (Intel Xeon).", "r²SCAN relaxation of the glass in the DFT code, 6 runs (131 atoms): 86 to 969 s each on 16 vCPUs (AMD EPYC, Intel Xeon).", "levels of the glass in the DFT code, once with HSE06 and twice with dielectric-dependent PBE0, 6 runs (131 atoms): 149 to 343 s each on 16 vCPUs (AMD EPYC, Intel Xeon).", "melt and quench of the insulator on the channel with PET-MAD, 10 runs (307 atoms): 644 to 2,231 s each on 16 vCPUs (AMD EPYC, Intel Xeon).", "r²SCAN relaxation of the stack in the DFT code, 10 runs (403 atoms): 124 to 511 s each on 16 vCPUs (AMD EPYC, Intel Xeon)."]}